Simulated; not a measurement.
{"material": "amorphous Zn₄₆In₃₂Ga₂₂ oxide", "nominal_atomic_percent": {"Ga": 9.69, "In": 14.1, "O": 55.95, "Zn": 20.26}, "how_its_cells_were_made": "The learned potential PET-MAD-S 1.6 cooled 6 melts of about 101 atoms (starting temperature 3000 to 3500 K) at 66 to 77 K/ps, with its pressure corrected to DFT's, to 45% of their starting temperature, and then to 300 K in a few ps. VASP, in r²SCAN+rVV10 without spin, then relaxed each glass's atoms and volume at 0 K. Springs kept the hot anions from pairing. So fast a quench leaves more disorder than a real glass has, and the composition may really crystallise or unmix.", "cell": "Number 1 of 6. One cell's values scatter about the glass's.", "atoms_in_the_cell": {"Ga": 10, "In": 14, "O": 56, "Zn": 20}, "structure": {"method": "A learned potential's quench, last relaxed in r²SCAN+rVV10 by our DFT code.", "cubic_cell_side_angstrom": 10.815, "positions_angstrom": {"Ga": [[3.64, 4.58, 9.09], [5.69, 3.94, 2.24], [3.63, 3.06, 4.56], [7.67, 10.01, 3.79], [1.56, 8.24, 6.42], [4.19, 7.61, 8.38], [9.2, 1.29, 2.58], [8.47, 3.12, 7.42], [9.27, 7.27, 3.08], [9.88, 1.41, 5.38]], "In": [[3.42, 6.37, 0.8], [9.02, 8.15, 8.25], [6.39, 5.67, 7.45], [9.81, 5.68, 6.25], [1.7, 8.79, 2.9], [0.94, 0.41, 0.16], [6.3, 7.39, 2.14], [3.96, 9.79, 0.3], [3.73, 2.31, 0.31], [1.08, 2.58, 7.77], [3.72, 0.06, 8.06], [6.99, 2.73, 4.76], [9.18, 4.44, 2.33], [8.82, 9.52, 0.57]], "O": [[4.28, 6.24, 9.63], [1.03, 6.43, 5.74], [7.19, 4.08, 3.28], [10.18, 3.59, 6.86], [10.09, 6.26, 8.33], [8.14, 6.34, 1.93], [2.88, 0.63, 9.94], [5.39, 7.54, 4.15], [6.38, 9.85, 5.16], [10.59, 9.66, 9.95], [4.66, 3.02, 9.29], [7.37, 1.05, 3.2], [4.67, 0.61, 1.29], [2.46, 6.82, 2.81], [2.48, 7.23, 7.72], [0.61, 4.42, 2.43], [4.47, 4.72, 7.3], [1.95, 1.71, 1.5], [1.96, 9.44, 0.93], [7.44, 0.14, 0.04], [10.04, 2.43, 3.85], [7.28, 5.14, 9.22], [10.12, 0.1, 1.57], [8.09, 6.95, 6.74], [10.73, 8.89, 7.15], [3.26, 10.06, 3.64], [5.1, 2.43, 5.45], [3.03, 4.79, 4.73], [2.23, 1.86, 4.35], [2.89, 4.28, 0.12], [5.94, 2.95, 0.75], [8.48, 7.81, 10.21], [8.02, 2.44, 9.04], [8.19, 1.67, 6.17], [8.38, 10.19, 7.94], [1.48, 6.58, 10.68], [9.94, 4.58, 0.09], [7.45, 9.15, 2.18], [3.08, 9.61, 6.42], [8.82, 2.6, 1.37], [9.34, 10.73, 4.4], [4.27, 2.9, 2.83], [1.94, 4.47, 8.23], [2.89, 1.76, 7.14], [4.65, 8.05, 1.1], [9.8, 5.75, 4.08], [1.03, 9.16, 4.81], [8.51, 8.28, 4.43], [5.01, 5.62, 2.1], [7.49, 4.23, 6.33], [10.56, 8.1, 2.08], [0.32, 0.88, 6.58], [5.71, 0.81, 7.82], [4.35, 9.23, 9.16], [0.04, 1.65, 9.39], [5.44, 7.48, 7.06]], "Zn": [[6.8, 7.83, 5.55], [3.4, 0.93, 2.78], [1.1, 6.21, 8.81], [1.06, 2.65, 2.97], [9.98, 9.17, 5.35], [0.54, 8.18, 0.2], [2.69, 5.44, 6.55], [6.56, 1.15, 1.38], [10.32, 10.72, 8.22], [0.99, 4.72, 0.54], [2.05, 0.2, 5.41], [4.49, 9.26, 4.86], [6.52, 3.56, 9.87], [4.05, 6.2, 3.83], [7.14, 0.58, 9.11], [9.48, 2.71, 10.38], [4.73, 2.64, 7.33], [1.12, 5.7, 3.84], [8.85, 5.91, 10.08], [7.05, 0.02, 6.63]]}}, "density": {"method": "The volume that VASP's r²SCAN+rVV10 gave after the learned potential's quench.", "known_error": "It was 4% from the measured density (root mean square) in 45 oxide glasses and dense films.", "g_per_cm3": 5.92}, "thermal_conductivity": {"method": "Calculated by the harmonic theory of Allen and Feldman, in r²SCAN+rVV10 without spin, by our plane-wave PAW DFT code. That relaxed the cell's atoms again at its volume, to 0.003 eV/Å, and found its force constants by perturbation theory, at 500 eV and Γ. They were interpolated to 4×4×4 wavevectors, with the long-ranged forces of the Born charges. A mode's diffusivity sums its couplings to the others by the heat flux, and we gave that sum's delta function a Gaussian's standard deviation of 0.97 meV, which is four spacings of the lower half of the modes. The modes have Bose–Einstein statistics, and the structure is frozen at every temperature. Anharmonicity, the long free paths of sound waves, any electrons' heat and a film's interfaces are left out.", "known_error": "It usually reads low, and it failed its check on films. For about 55 bulk oxide glasses at room temperature, it gave a median 0.8 of the measured value, and 0.65 to 1.1 for eight in ten. About a quarter of those were measured as diffusivities, which we multiplied by our own heat capacities. For 19 oxide and nitride films the median was 0.8 too, but that range was 0.5 to 1.6, and it predicted the changes between one laboratory's films no better than assuming none. In–Zn and In–Ga–Zn oxides read 0.45 to 0.75, and no oxide of Hf or Zr could be checked. Other temperatures are nearly unchecked, and the cold values can be much lower still, as Si₃N₄'s was at 100 K.", "at_300_k_w_per_m_k": 0.778, "along_x_y_and_z_at_300_k_w_per_m_k": [0.729, 0.812, 0.795], "by_temperature_w_per_m_k": {"100 K": 0.456, "150 K": 0.591, "200 K": 0.679, "250 K": 0.738, "300 K": 0.778, "400 K": 0.827, "500 K": 0.852, "600 K": 0.868}}, "dielectric_response": {"method": "Perturbation theory in r²SCAN+rVV10 by our DFT code, on a shifted 2×2×2 mesh, with the ions' part from the harmonic modes at Γ. One soft mode can dominate that part in a cell.", "known_error": "These weren't themselves checked against measurements. In 356 oxide cells both constants were a median 2% above those of a method in VASP, whose static constant erred by about 25% against measured oxides. That one was 1.6 to 1.8 times too high for five of nine films with much La or Zr, and only 0.4 to 0.6 of the four highest measured constants, those of Nb₂O₅, SrTa₂O₆, LaLuO₃ and a bismuth borate.", "electronic_dielectric_constant": 4.14, "static_dielectric_constant": 13.3, "mean_born_charges_e": {"Ga": 2.82, "In": 3.21, "O": -2.06, "Zn": 2.11}}, "run_times": ["r²SCAN+rVV10 relaxation, perturbation theory with a field and Allen–Feldman sums in our DFT code (100 atoms): 605 s on 16 vCPUs (AMD EPYC)."]}